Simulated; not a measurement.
{"formula": "FePt4Ag", "space_group": "P4/mmm", "property": "electric field gradients and quadrupole couplings", "method": {"name": "r²SCAN", "program": "dft", "known_error": "In our tests on 74 crystals, none a known magnet or with a U, 83 quadrupole couplings lay typically 10% from the measured ones, but small ones can be far off, and in four salts with nearly degenerate d orbitals Fe's Mössbauer splittings were mostly 1.6 to 3 times too large."}, "notes": ["Spin–orbit coupling is left out, which can move the gradients at and beside Pt. In our tests it moved some heavy elements' by next to nothing, and Bi's in Bi₂Se₃ by over half.", "The gradients are those of the magnetic state, whose order, uneven filling of the orbitals or slight distortion can give a site a gradient or an asymmetry that the structure's symmetry forbids.", "The remaining notes are on the crystal's structure and ground state.", "r²SCAN puts the magnetic metals Cr, Fe and Co too low in energy beside many of their compounds, so one that has been made can seem unstable, most of all where that element is among its competing phases.", "r²SCAN can give a metal moments that are too large, or that the real one lacks, and can choose the wrong order."], "caution": "Some of these results are doubtful; see the notes after them.", "values": {"sites": null}, "structure": {"cell": {"a": 2.75, "c": 11.993}, "sites": [["Fe", "1a", 0, 0, 0], ["Pt", "2g", 0, 0, 0.3225], ["Pt", "2h", 0.5, 0.5, 0.1508], ["Ag", "1d", 0.5, 0.5, 0.5]], "relaxed_in": "r²SCAN", "starting_structure": "a calculated one from the Alexandria database"}, "ground_state": {"method": "r²SCAN", "program": "dft", "energy_above_hull_meV_per_atom": 76, "magnetic_order": "ferromagnetic", "kind_of_order_is_decided_in_this_method": false}, "notes_on_the_results": {"notes": ["The gradients are for atoms at rest. Vzz is the tensor's principal value of largest size, in 10²¹ V/m², and η its asymmetry. A site's number counts its element's sites in the structure's order. None is given as a value, since a gradient at Pt didn't settle.", "The gradient at Pt1 didn't settle, since its Vzz of about +0.91 changes by 0.24 on a coarser mesh of k-points.", "At Pt2, Vzz = +5.14 along c and η = 0.", "By Löwdin's projections, Pt2's d orbitals hold 9.02 electrons, and dxy + dx²−y² − (dxz + dyz)/2 − dz² is −0.03, with z along the axis of Vzz. These counts move charge from anions to cations, so they compare only between sites with like neighbours, and to about 0.03 electron. A positive imbalance makes Vzz more positive, but uneven p orbitals, which aren't counted, often outweigh it.", "Vzz at other sites: Fe +1.27, Ag −3.24.", "At another element's site that isn't called unsure, a coarser mesh of k-points may change the gradient by up to a quarter, or by 0.04 × 10²¹ V/m² where it is small.", "The remaining notes are on the crystal's structure and ground state.", "The magnetic order is undecided, since the lowest states are too close to rank with confidence."]}, "run_times": {"this_property": ["r²SCAN single point with electric field gradients, 2 runs (6 atoms, spin-polarised, 800 eV cutoff): 63 s (2,048 k-points) and 2.1 min (4,410 k-points) on 16 vCPUs (AMD EPYC).", "r²SCAN single point (6 atoms, 1,296 k-points, spin-polarised): 94 s on 4 vCPUs (AMD EPYC).", "Together these used 57 vCPU-minutes."]}}